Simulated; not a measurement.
{"formula": "Y2CuB4O10", "space_group": "P2_1/c", "property": "magnetic ground state among collinear orders", "method": {"name": "r²SCAN+U (U = 3 eV on Cu)", "program": "dft", "known_error": "It can choose the wrong order, or give one to a crystal that really has none, and on three antiferromagnets of divalent Cu in our tests, r²SCAN with a U made the strongest coupling 1.3 to 1.9 times the measured one. Its competing phases and elements may have used one too. Put on one zero, their energies agreed within 0.13 meV per atom in nine of ten, but about one magnetic run in fifty ended in another state."}, "notes": ["The moments are spins alone, and a site's is that within a sphere whose radius is about 0.4 of its atom's shortest bond.", "A label such as O1 counts that element's sites, in the structure's order.", "In our tests on ten oxides and oxychlorides of divalent Cu, the gap in r²SCAN with a U missed measured ones by 0.4 eV on average, and was from 1.0 too narrow to 0.4 too wide."], "caution": "Some of these results are doubtful; see the notes after them.", "values": {"magnetic_order": "ferromagnetic", "kind_of_order_is_decided_in_this_method": false, "net_moment_μB_per_formula_unit": 1.0, "magnetisation_T": 0.075, "site_moments_μB": {"Cu": 0.71, "O1": 0.06, "O3": 0.05}, "list_of_orders": [{"order": "parallel spins", "energy_meV_per_magnetic_atom": 0}, {"order": "spins opposed in none of the Cu–Cu pairs at 4.56 Å, half at 5.91 Å and none at 7.26 Å", "energy_meV_per_magnetic_atom": 0.0}, {"order": "spins opposed in none of the Cu–Cu pairs at 4.56 Å, half at 5.91 Å and all at 7.26 Å", "energy_meV_per_magnetic_atom": 0.0}, {"order": "spins opposed in none of the Cu–Cu pairs at 4.56 Å, all at 5.91 Å and none at 7.26 Å", "energy_meV_per_magnetic_atom": 0.0}, {"order": "spins opposed in all of the Cu–Cu pairs at 4.56 Å, none at 5.91 Å and none at 7.26 Å", "energy_meV_per_magnetic_atom": 0.2}]}, "structure": {"cell": {"a": 4.562, "b": 7.259, "c": 9.327, "beta": 90.56}, "sites": [["Y", "4e", 0.0035, 0.1038, 0.6657], ["Cu", "2a", 0, 0, 0], ["B", "4e", 0.4625, 0.734, 0.0824], ["B", "4e", 0.4705, 0.0983, 0.1604], ["O", "4e", 0.2159, 0.5899, 0.3365], ["O", "4e", 0.2332, 0.6123, 0.0429], ["O", "4e", 0.3228, 0.587, 0.6383], ["O", "4e", 0.3418, 0.1677, 0.2979], ["O", "4e", 0.3543, 0.2189, 0.0441]], "relaxed_in": "r²SCAN+U (U = 3 eV on Cu)", "starting_structure": "a guess, made by putting other elements into another crystal's structure, and relaxing or resizing it with learned potentials"}, "ground_state": {"method": "r²SCAN+U", "program": "dft", "energy_above_hull_meV_per_atom": 2}, "notes_on_the_results": {"notes": ["By their coarse meshes of k-points, the list's energies can be several meV off.", "The lowest orders that were compared lie within 1 meV per magnetic atom of each other, so in this method the crystal would order only below about 10 K, if at all, unless other pairs of spins couple more strongly.", "The magnetic order is undecided, since the lowest states are too close to rank with confidence. One of them has opposed spins and no net moment, and the values are for another.", "This is the lowest state found from nine collinear starts. The list's distances and energies, per Cu, are from rougher runs with fewer k-points, on the structure relaxed from parallel spins. In the rougher runs, an opposed order at +0.2 meV per Cu has a gap in r²SCAN+U that is 0.05 eV wider than parallel spins'. The list leaves out further states, from +0.2 up.", "The electrons with a U may settle in several states, and this is the lowest that a search found in this cell."]}}